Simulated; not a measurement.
{"formula": "Nb3Te", "space_group": "Pm-3n", "property": "surface energy and work function", "of": {"face": "(1 1 1)", "terminations": ["3 Nb, with Te at 0.76 Å beneath it as cut", "Te, with 3 Nb at 0.76 Å beneath it as cut"]}, "method": {"name": "r²SCAN on a slab", "program": "dft", "known_error": "In our r²SCAN tests, work functions were 0.2 eV too low on average and up to 0.7 (37 faces of 16 crystals), and five elements' mean surface energies within 21% of measurement; compounds' are untested."}, "notes": ["The surface stress is rough: in our test on one face of a metal, it went from 0.8 to 1.9 N/m with the mesh and the thickness.", "The cut breaks 31.2 Nb–Nb (2.63 to 3.23 Å) and 25.0 Nb–Te (2.95 Å) bonds per nm², for the two new faces together.", "The slab's two sides differ, so its energy and stress are their means, and any pair of numbers is in the order of the terminations.", "The slab is bare and stoichiometric. A learned potential (PET-OMat) chose its cut and starting positions, from which r²SCAN relaxed it, with its middle held. A reconstruction may have been missed, and no other thickness was tried.", "The values leave out spin–orbit coupling.", "The remaining notes are on the crystal's structure and ground state.", "The measured crystal that matches it was made under high pressure, and may be only metastable at normal pressure."], "values": {"mean_surface_energy_J_per_m2": 1.87, "work_function_eV": [3.55, 3.8], "mean_tensile_surface_stress_averaged_over_directions_N_per_m": 1.8, "outer_atoms_move_out_from_slab_middle_A": [{"Nb": -0.14}, {"Te": -0.01}]}, "structure": {"cell": {"a": 5.269}, "sites": [["Nb", "6c", 0.25, 0, 0.5], ["Te", "2a", 0, 0, 0]], "relaxed_in": "r²SCAN", "starting_structure": "a measured one from the Crystallography Open Database", "slab": {"atoms": 32, "thickness_A": 12.2, "surface_cell": {"a": 7.45, "b": 7.45, "gamma": 60.0}}}, "ground_state": {"method": "r²SCAN", "program": "dft", "energy_above_hull_meV_per_atom": 29, "magnetic_order": "none"}, "notes_on_the_results": {"notes": ["Another cut of this face gives 1.85 J/m².", "Another cut of this face gives 1.87 J/m²."]}, "run_times": {"this_property": ["The learned potential PET-OMat, first guess at the structure, which DFT may not use (8 atoms): 7 s on 4 vCPUs (Intel Xeon).", "The learned potential PET-OMat, screening and relaxations of candidate slabs, 3 runs (at most 112 atoms): from 36 s (1 face) to 2.0 min (8 faces) on 16 vCPUs (AMD EPYC), summing to 3.5 min.", "r²SCAN relaxation in a fixed cell, 7 runs (cell with vacuum): from 87 s (24 atoms, 35 k-points, 5 steps) to 18 min (64 atoms, 15 k-points, 6 steps) on 16 vCPUs, summing to 48 min.", "r²SCAN single point, 9 runs: from 31 s (16 atoms, 832 k-points) to 9.9 min (64 atoms, 40 k-points, cell with vacuum) on 16 vCPUs, summing to 29 min.", "r²SCAN single point, 3 runs (8 atoms): from 13 s (1,573 k-points) to 39 s (1,584 k-points) on 4 vCPUs (AMD EPYC), summing to 86 s.", "Together these used 22 vCPU-hours.", "These runs were for 7 cuts of its faces together."]}}